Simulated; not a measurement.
{"subject": "A step of wet etching: the Si–O bond of Si(OH)₃–OTi(OH)₃, attacked in water by water, helped by H₃PO₄, with 3 further water molecules", "context": "The cluster is a free molecule that stands for one site of a silicate of Ti, with no lattice to hold it. A metal starts with at most four neighbours here, fewer than it has in many solids, and so may react far more easily than its film. Its levels include its uptake of water, which is taken to be fast, so they aren't like for like with a nonmetal's. It can take up only the case's own few waters, which it shares with any second metal, so it may still have too few. The etchant is met in hot phosphoric acid. Clusters and etchants are crossed systematically, so this needn't be a workable etch, and one step's rate isn't a film's etch rate.", "cluster_smiles": "[OH][Ti]([OH])([OH])[O:2][Si:1](O)(O)O", "etchant_smiles": "[OH2:3].OP(O)(O)=O", "numbered_atoms": "1 is the centre, 2 leaves it, and 3 or an atom like it attacks. Protons on N, O, S and halogens are free to move, so the names are of the starting forms.", "total_charge": 0, "method": {"search": "A learned potential (OrbMol-v2), with a correction for the solvent that we fitted to DFT, searched at random for the complexes, intermediates and saddles, with protons passing directly or by way of the other molecules. It kept only paths on which the named etchant breaks the named bond, though a water may bind the centre too, and which leave the cluster's other bonds whole. So an attack by another of the molecules, on another bond or on a capping group may be faster. It also left out structures with a further bridge to a metal, which can be much lower. Most of that search ran on a quicker network that we taught to copy the potential, which then refined the lowest. A second search tried more of the waters on each metal, and other ways of sharing them and their protons, at the minima and saddles of the likelier paths, and a third did so again at those that then seemed to decide the barrier. DFT converged those that seemed clearly lower, and ωB97M-V chose among them. B3LYP-D4 binds each of a metal's ligands about 10 kJ/mol more weakly than ωB97M-V. That, and its liking for H₃O⁺, were then allowed for in choosing those forms, the paths and the side wells. All structures are closed shells, so no path by way of radicals, or of the solid's own electrons and holes, was searched.", "structures_and_vibrations": "B3LYP-D4 in PySCF, in a C-PCM continuum of water with SMD's radii (but at least 2 Å for metals), then converged the lowest candidates, followed each saddle downhill to both its ends by relaxations in short steps, and gave the vibrations, by differences of its forces. Its basis is def2-SVP on H to F, and def2-TZVP on heavier atoms without the main groups' f functions, with diffuse functions on N, chalcogens and halogens. Every structure, vibration and energy here is from DFT or beyond. ", "energies": "Final energies are single points by PySCF, in the def2-TZVPD basis with density fitting, in SMD's continuum of water at 25 °C, with SMD18's radii for Br and I and at least 2 Å for each metal. Elements past Kr have def2's scalar-relativistic core potentials, and there is no other relativity, no spin–orbit coupling and no counterpoise correction. The second continuum is C-PCM, with 1.2 times the van der Waals radii (1.32 Å for H, and at least 2.4 Å for metals) and no surface tensions. The values in a vacuum are on the same structures. There most ions with two or more negative charges don't bind their last electrons, which only the basis holds in. CCSD(T) is a composite estimate of its basis limit in a vacuum, with ωB97M-V's solvation energy added: Hartree–Fock in quadruple zeta, MP2's correlation extrapolated from triple and quadruple zeta (both by PySCF), and Psi4's DLPNO-CCSD(T) less its local MP2 in triple zeta, with its normal cut-offs, but for a tight one on pairs and looser ones on triples. The bases are jun-cc-pV(n+d)Z for H, B to F and Al to Cl, cc-pwCVnZ for the d block, and aug-cc-pwCVnZ less its highest diffuse shell for the heavier p block, with core potentials from Cu on. The d block's outer cores and the heavier p block's d shells are correlated, and other cores are frozen. On 14 small reactions of ours, the local approximation was 0.014 eV (0.6% of their mean size) from canonical CCSD(T) on average, and at most 0.04 eV (3%), and bound every complex a little too weakly. ωB97M-V was repeated in def2-QZVPPD, as a check of the basis. Psi4 repeated ωB97M-V as a second code, with PCMSolver's IEF-PCM on the same spheres, in the median of five tilings. It began from PySCF's orbitals in a small basis, and took from PySCF SMD's surface tensions and any core potentials' integrals.", "charges_and_bond_orders": "Charges, Wiberg's bond orders (both in intrinsic atomic orbitals) and frontier levels are ωB97M-V's in SMD. Atoms are numbered by their lines in that point's own structure, and angles are in degrees.", "free_energies": "A free energy adds to each method's energy the zero-point and thermal terms of a rigid rotor and harmonic oscillator, with Grimme's free-rotor entropy for soft modes, at 1 mol/L. Each state is the lowest arrangement that was found for it, with no symmetry number or entropy of conformers, so values are for one bond. Changes of conformer and of hydrogen bonds, the moves of protons away from an intermediate's centre or within the reactants' and products' complexes, and a metal's uptake of water are all taken to be fast.", "barriers_and_rates": "The barrier is the largest rise in free energy along the path, from the separate reactants, their complex, or any intermediate that is reached before that rise's top. B3LYP-D4, with estimated thermal terms, judges which minima off the path are so reached. But where such a minimum seemed deep enough to raise the barrier, and its way in lay within about 30 kJ/mol of that top, ωB97M-V at 25 °C settles it for all methods. Every method's barrier is along the path that is lowest by ωB97M-V, which needn't be its own lowest. Rates are Eyring's, with no tunnelling or recrossing. The continuum is that of pure water at 25 °C at every temperature, which is a rough stand-in for a hot or concentrated bath, and its own entropy is counted in the energy. Bringing molecules together costs a gas's entropy here, so a barrier from the separate reactants probably grows too fast with temperature, by roughly 15 kJ/mol in 100 K, and these rates give no reliable activation energy."}, "known_errors": "These calculations missed their check against measurements, in every method. On 31 measured rates of molecules in water, ωB97M-V's barriers are 13 kJ/mol (17%) off on average, which is over a hundredfold in rate. It orders 49 of 53 clearly different pairs of molecules' rates rightly, but its differences are about as far off as the measured ones are large. Against 19 etch rates of Si, Ge and their compounds, each taken as one site's barrier, it's 27 kJ/mol (30%) off, and orders only 16 of 21 clear pairs rightly, so it doesn't predict selectivities. Its 22 activation energies are 30 kJ/mol (51%) too low on average. No molecule tested an oxidation, fluoride's attack on Si, or any bond of Si or Ge but Si–O, and nothing tested HfO₂, ZrO₂, a low-k film or any III–V compound but AlN. For Si–O bonds, ωB97M-V's barriers are 13 kJ/mol (19%) too high on average for four methylsiloxanes with H₃O⁺ and OH⁻, but 30 (30%) too low against six etch rates of silica. Water's own path also runs in such a bath, so a barrier above water's doesn't mean that this etchant slows the step. In our own tests, three new searches in place of the one, with an earlier and less thorough way of following them up, moved 102 barriers by 4 kJ/mol (6%) on average, 13 of them by over 10, and by at most 26. Converging and vibrating the structures again in a triple-zeta basis on every atom moved 21 smaller cases' barriers by 1.2 kJ/mol (1.4%) on average, and by at most 4. The forces leave out the grid's response. Adding it, on a finer grid, moved 34 structures' free energies by 0.3 kJ/mol on average (0.4% of a typical barrier), and by at most 3.", "separate_reactants": {"about": "The zero of every level is the cluster alone at 1 mol/L, and the etchant together with its waters at 1 mol/L, each in the continuum. Its metal has taken up no more water there, so the other levels include any that it then binds.", "cluster": {"centre": "Si2", "centre's_charge": 1.95, "centre's_neighbours": [{"atoms": "Si2–O5", "group": "O(Ti), which leaves", "length_ang": 1.634, "bond_order": 0.74, "charge": -0.91, "hydrogen_bonds_accepted": 0}, {"atoms": "Si2–O1", "group": "OH", "length_ang": 1.634, "bond_order": 0.75, "charge": -0.92, "hydrogen_bonds_accepted": 0, "angle_from_the_leaving_atom": 112}, {"atoms": "Si2–O3", "group": "OH", "length_ang": 1.634, "bond_order": 0.74, "charge": -0.92, "hydrogen_bonds_accepted": 0, "angle_from_the_leaving_atom": 112}, {"atoms": "Si2–O4", "group": "OH", "length_ang": 1.641, "bond_order": 0.74, "charge": -0.93, "hydrogen_bonds_accepted": 0, "angle_from_the_leaving_atom": 107}], "highest_filled_eV": -11.263, "lowest_empty_eV": 0.496}, "etchant_with_its_waters": {"molecules": "H₃PO₄ + 4 H₂O", "highest_filled_eV": -11.133}}, "mechanism": "associative: the centre takes a new group, and the bond breaks afterwards", "lowest_path_found": [{"point": "the reactants' complex", "molecules": "SiTiH₁₁O₉⁺ + H₂PO₄⁻ + 2 H₂O", "free_energy_at_25_C_kJ_per_mol": {"ωB97M-V": -28.1, "PBE0-D3(BJ)": -20.2, "r²SCAN-D4": -30.8, "LC-ωPBE-D3(BJ)": -24.8, "ωB97M-V in C-PCM": -28.8}, "energy_without_thermal_terms_by_ωB97M-V_kJ_per_mol": -113.7, "centre": "Si6", "centre's_charge": 1.93, "centre's_neighbours": [{"atoms": "Si6–O5", "group": "O(Ti), which leaves", "length_ang": 1.616, "bond_order": 0.77, "charge": -0.89, "hydrogen_bonds_accepted": 0}, {"atoms": "Si6–O7", "group": "OH", "length_ang": 1.653, "bond_order": 0.7, "charge": -0.9, "hydrogen_bonds_accepted": 1, "angle_from_the_leaving_atom": 110}, {"atoms": "Si6–O8", "group": "OH", "length_ang": 1.638, "bond_order": 0.75, "charge": -0.91, "hydrogen_bonds_accepted": 0, "angle_from_the_leaving_atom": 106}, {"atoms": "Si6–O9", "group": "OH", "length_ang": 1.632, "bond_order": 0.76, "charge": -0.94, "hydrogen_bonds_accepted": 0, "angle_from_the_leaving_atom": 114}]}, {"point": "saddle 1", "what": "Between the two ends of its descents, Si6–O16 forms, H28 moves from O17 to O13 and H33 moves from O16 to O17.", "unstable_mode_per_cm": "213i", "that_mode_mostly_changes": ["O17–H28", "O13–H28"], "free_energy_at_25_C_kJ_per_mol": {"ωB97M-V": 48.0, "PBE0-D3(BJ)": 54.2, "r²SCAN-D4": 36.7, "LC-ωPBE-D3(BJ)": 48.3, "ωB97M-V in C-PCM": 39.5}, "energy_without_thermal_terms_by_ωB97M-V_kJ_per_mol": -37.6, "centre": "Si6", "centre's_charge": 1.86, "centre's_neighbours": [{"atoms": "Si6–O5", "group": "O(Ti), which leaves", "length_ang": 1.676, "bond_order": 0.66, "charge": -0.83, "hydrogen_bonds_accepted": 0}, {"atoms": "Si6–O7", "group": "OH", "length_ang": 1.799, "bond_order": 0.52, "charge": -0.88, "hydrogen_bonds_accepted": 2, "angle_from_the_leaving_atom": 89}, {"atoms": "Si6–O8", "group": "OH", "length_ang": 1.68, "bond_order": 0.71, "charge": -0.92, "hydrogen_bonds_accepted": 0, "angle_from_the_leaving_atom": 122}, {"atoms": "Si6–O9", "group": "OH", "length_ang": 1.713, "bond_order": 0.62, "charge": -0.86, "hydrogen_bonds_accepted": 1, "angle_from_the_leaving_atom": 120}, {"atoms": "Si6–O16", "group": "OH", "length_ang": 1.772, "bond_order": 0.55, "charge": -0.88, "hydrogen_bonds_accepted": 1, "angle_from_the_leaving_atom": 89}], "other_changing_bonds": [{"atoms": "O13–H28", "length_ang": 1.126, "bond_order": 0.5}, {"atoms": "O16–H33", "length_ang": 1.552, "bond_order": 0.18}, {"atoms": "O17–H28", "length_ang": 1.302, "bond_order": 0.33}, {"atoms": "O17–H33", "length_ang": 1.023, "bond_order": 0.66}]}, {"point": "intermediate 1", "what": "an adduct", "molecules": "SiTiH₁₂O₁₀ + H₃PO₄ + H₂O", "free_energy_at_25_C_kJ_per_mol": {"ωB97M-V": 41.9, "PBE0-D3(BJ)": 50.0, "r²SCAN-D4": 34.0, "LC-ωPBE-D3(BJ)": 43.5, "ωB97M-V in C-PCM": 32.8}, "energy_without_thermal_terms_by_ωB97M-V_kJ_per_mol": -41.2, "centre": "Si6", "centre's_charge": 1.86, "centre's_neighbours": [{"atoms": "Si6–O5", "group": "O(Ti), which leaves", "length_ang": 1.789, "bond_order": 0.53, "charge": -0.77, "hydrogen_bonds_accepted": 0}, {"atoms": "Si6–O7", "group": "OH", "length_ang": 1.692, "bond_order": 0.66, "charge": -0.88, "hydrogen_bonds_accepted": 1, "angle_from_the_leaving_atom": 88}, {"atoms": "Si6–O8", "group": "OH", "length_ang": 1.697, "bond_order": 0.64, "charge": -0.86, "hydrogen_bonds_accepted": 1, "angle_from_the_leaving_atom": 90}, {"atoms": "Si6–O9", "group": "OH", "length_ang": 1.672, "bond_order": 0.71, "charge": -0.92, "hydrogen_bonds_accepted": 0, "angle_from_the_leaving_atom": 92}, {"atoms": "Si6–O18", "group": "OH", "length_ang": 1.78, "bond_order": 0.52, "charge": -0.86, "hydrogen_bonds_accepted": 1, "angle_from_the_leaving_atom": 177}]}, {"point": "saddle 2", "what": "Between the two ends of its descents, Si6–O5 breaks.", "unstable_mode_per_cm": "193i", "that_mode_mostly_changes": ["O5–Si6"], "free_energy_at_25_C_kJ_per_mol": {"ωB97M-V": 53.3, "PBE0-D3(BJ)": 67.1, "r²SCAN-D4": 53.0, "LC-ωPBE-D3(BJ)": 57.2, "ωB97M-V in C-PCM": 48.9}, "energy_without_thermal_terms_by_ωB97M-V_kJ_per_mol": -24.8, "centre": "Si6", "centre's_charge": 1.89, "centre's_neighbours": [{"atoms": "Si6–O5", "group": "O(Ti), which leaves", "length_ang": 2.279, "bond_order": 0.23, "charge": -0.69, "hydrogen_bonds_accepted": 0}, {"atoms": "Si6–O7", "group": "OH", "length_ang": 1.662, "bond_order": 0.69, "charge": -0.88, "hydrogen_bonds_accepted": 1, "angle_from_the_leaving_atom": 80}, {"atoms": "Si6–O8", "group": "OH", "length_ang": 1.651, "bond_order": 0.71, "charge": -0.88, "hydrogen_bonds_accepted": 1, "angle_from_the_leaving_atom": 84}, {"atoms": "Si6–O9", "group": "OH", "length_ang": 1.644, "bond_order": 0.75, "charge": -0.91, "hydrogen_bonds_accepted": 0, "angle_from_the_leaving_atom": 81}, {"atoms": "Si6–O18", "group": "OH", "length_ang": 1.694, "bond_order": 0.63, "charge": -0.88, "hydrogen_bonds_accepted": 1, "angle_from_the_leaving_atom": 177}]}, {"point": "the products' complex", "molecules": "TiH₉O₆⁺ + SiH₄O₄ + H₂PO₄⁻ + H₂O", "free_energy_at_25_C_kJ_per_mol": {"ωB97M-V": 1.6, "PBE0-D3(BJ)": 9.6, "r²SCAN-D4": -3.0, "LC-ωPBE-D3(BJ)": 5.6, "ωB97M-V in C-PCM": 4.7}, "energy_without_thermal_terms_by_ωB97M-V_kJ_per_mol": -80.2, "centre": "Si6", "centre's_charge": 1.94, "centre's_neighbours": [{"atoms": "Si6–O5", "group": "OH(Ti), which leaves", "length_ang": 5.906, "bond_order": 0, "charge": -0.76, "hydrogen_bonds_accepted": 0}, {"atoms": "Si6–O7", "group": "OH", "length_ang": 1.635, "bond_order": 0.76, "charge": -0.94, "hydrogen_bonds_accepted": 0}, {"atoms": "Si6–O8", "group": "OH", "length_ang": 1.638, "bond_order": 0.74, "charge": -0.92, "hydrogen_bonds_accepted": 0}, {"atoms": "Si6–O9", "group": "OH", "length_ang": 1.65, "bond_order": 0.7, "charge": -0.91, "hydrogen_bonds_accepted": 1}, {"atoms": "Si6–O10", "group": "OH", "length_ang": 1.624, "bond_order": 0.78, "charge": -0.94, "hydrogen_bonds_accepted": 0}]}], "barrier": {"at_25_C_kJ_per_mol": {"ωB97M-V": 81.4, "PBE0-D3(BJ)": 87.4, "r²SCAN-D4": 83.8, "LC-ωPBE-D3(BJ)": 81.9, "ωB97M-V in C-PCM": 77.7}, "range_over_the_methods_kJ_per_mol": 9.7, "that_range_as_percent_of_ωB97M-V's_barrier": 12, "by_ωB97M-V_it_runs": "from the reactants' complex to saddle 2", "its_parts_by_ωB97M-V_kJ_per_mol": {"energy_in_a_vacuum": 123.6, "the_continuum": -34.7, "zero_point_energy": -5.7, "thermal_enthalpy": -0.6, "minus_T_times_entropy": -1.2}, "the_same_rise_by_the_structures'_B3LYP-D4_kJ_per_mol": 87.8, "the_same_rise_in_repeats_kJ_per_mol": {"ωB97M-V/def2-QZVPPD": 83.7, "ωB97M-V by Psi4": 81.3}}, "rates": [{"celsius": 25, "barrier_by_ωB97M-V_kJ_per_mol": 81.4, "log10_of_the_rate_per_second_with_1_mol_per_L_of_etchant": {"ωB97M-V": -1.5, "PBE0-D3(BJ)": -2.5, "r²SCAN-D4": -1.9, "LC-ωPBE-D3(BJ)": -1.6, "ωB97M-V in C-PCM": -0.8}}, {"celsius": 80, "barrier_by_ωB97M-V_kJ_per_mol": 81.5, "log10_of_the_rate_per_second_with_1_mol_per_L_of_etchant": {"ωB97M-V": 0.8, "PBE0-D3(BJ)": -0.1, "r²SCAN-D4": 0.5, "LC-ωPBE-D3(BJ)": 0.7, "ωB97M-V in C-PCM": 1.4}}, {"celsius": 160, "barrier_by_ωB97M-V_kJ_per_mol": 83.7, "log10_of_the_rate_per_second_with_1_mol_per_L_of_etchant": {"ωB97M-V": 2.9, "PBE0-D3(BJ)": 1.2, "r²SCAN-D4": 2.8, "LC-ωPBE-D3(BJ)": 2.4, "ωB97M-V in C-PCM": 3.4}}], "another_path": {"mechanism": "associative: the centre takes a new group, and the bond breaks afterwards", "points": ["the reactants' complex", {"point": "saddle 3", "what": "Between the two ends of its descents, Si6–O18 forms.", "unstable_mode_per_cm": "117i", "that_mode_mostly_changes": ["Si6–O18"], "free_energy_at_25_C_kJ_per_mol": {"ωB97M-V": 55.4, "PBE0-D3(BJ)": 52.4, "r²SCAN-D4": 47.8, "LC-ωPBE-D3(BJ)": 57.1, "ωB97M-V in C-PCM": 61.0}, "energy_without_thermal_terms_by_ωB97M-V_kJ_per_mol": -24.4, "centre": "Si6", "centre's_charge": 1.89, "centre's_neighbours": [{"atoms": "Si6–O5", "group": "O(Ti), which leaves", "length_ang": 1.689, "bond_order": 0.65, "charge": -0.85, "hydrogen_bonds_accepted": 0}, {"atoms": "Si6–O7", "group": "OH", "length_ang": 1.643, "bond_order": 0.73, "charge": -0.9, "hydrogen_bonds_accepted": 1, "angle_from_the_leaving_atom": 101}, {"atoms": "Si6–O8", "group": "OH", "length_ang": 1.662, "bond_order": 0.69, "charge": -0.86, "hydrogen_bonds_accepted": 1, "angle_from_the_leaving_atom": 99}, {"atoms": "Si6–O9", "group": "OH", "length_ang": 1.645, "bond_order": 0.74, "charge": -0.91, "hydrogen_bonds_accepted": 0, "angle_from_the_leaving_atom": 102}, {"atoms": "Si6–O18", "group": "OH₂", "length_ang": 2.299, "bond_order": 0.2, "charge": -0.72, "hydrogen_bonds_accepted": 0, "angle_from_the_leaving_atom": 180}]}, {"point": "intermediate 2", "what": "an adduct", "molecules": "SiTiH₁₃O₁₀⁺ + H₂PO₄⁻ + H₂O", "free_energy_at_25_C_kJ_per_mol": {"ωB97M-V": 28.5, "PBE0-D3(BJ)": 42.0, "r²SCAN-D4": 27.2, "LC-ωPBE-D3(BJ)": 33.3, "ωB97M-V in C-PCM": 28.9}, "energy_without_thermal_terms_by_ωB97M-V_kJ_per_mol": -65.7, "centre": "Si6", "centre's_charge": 1.88, "centre's_neighbours": [{"atoms": "Si6–O5", "group": "O(Ti), which leaves", "length_ang": 1.633, "bond_order": 0.72, "charge": -0.86, "hydrogen_bonds_accepted": 0}, {"atoms": "Si6–O7", "group": "OH", "length_ang": 1.741, "bond_order": 0.59, "charge": -0.88, "hydrogen_bonds_accepted": 2, "angle_from_the_leaving_atom": 94}, {"atoms": "Si6–O8", "group": "OH", "length_ang": 1.657, "bond_order": 0.73, "charge": -0.91, "hydrogen_bonds_accepted": 0, "angle_from_the_leaving_atom": 121}, {"atoms": "Si6–O9", "group": "OH", "length_ang": 1.682, "bond_order": 0.67, "charge": -0.86, "hydrogen_bonds_accepted": 1, "angle_from_the_leaving_atom": 119}, {"atoms": "Si6–O16", "group": "OH₂", "length_ang": 2.013, "bond_order": 0.33, "charge": -0.7, "hydrogen_bonds_accepted": 0, "angle_from_the_leaving_atom": 84}]}, {"point": "saddle 4", "what": "Between the two ends of its descents, H34 moves from O18 to O11.", "unstable_mode_per_cm": "718i", "that_mode_mostly_changes": ["O18–H34", "O11–H34"], "free_energy_at_25_C_kJ_per_mol": {"ωB97M-V": 58.9, "PBE0-D3(BJ)": 57.2, "r²SCAN-D4": 44.3, "LC-ωPBE-D3(BJ)": 56.6, "ωB97M-V in C-PCM": 65.3}, "energy_without_thermal_terms_by_ωB97M-V_kJ_per_mol": -29.1, "centre": "Si6", "centre's_charge": 1.86, "centre's_neighbours": [{"atoms": "Si6–O5", "group": "O(Ti), which leaves", "length_ang": 1.779, "bond_order": 0.54, "charge": -0.78, "hydrogen_bonds_accepted": 0}, {"atoms": "Si6–O7", "group": "OH", "length_ang": 1.686, "bond_order": 0.66, "charge": -0.87, "hydrogen_bonds_accepted": 1, "angle_from_the_leaving_atom": 88}, {"atoms": "Si6–O8", "group": "OH", "length_ang": 1.694, "bond_order": 0.66, "charge": -0.88, "hydrogen_bonds_accepted": 1, "angle_from_the_leaving_atom": 91}, {"atoms": "Si6–O9", "group": "OH", "length_ang": 1.66, "bond_order": 0.72, "charge": -0.91, "hydrogen_bonds_accepted": 0, "angle_from_the_leaving_atom": 95}, {"atoms": "Si6–O18", "group": "OH", "length_ang": 1.827, "bond_order": 0.47, "charge": -0.79, "hydrogen_bonds_accepted": 1, "angle_from_the_leaving_atom": 175}], "other_changing_bonds": [{"atoms": "O11–H34", "length_ang": 1.197, "bond_order": 0.43}, {"atoms": "O18–H34", "length_ang": 1.225, "bond_order": 0.4}]}, "intermediate 1", "saddle 2", "the products' complex"], "barrier_at_25_C_kJ_per_mol": {"ωB97M-V": 87.0, "PBE0-D3(BJ)": 87.4, "r²SCAN-D4": 83.8, "LC-ωPBE-D3(BJ)": 81.9, "ωB97M-V in C-PCM": 94.2}}, "net_reaction": {"about": "That bond's reaction with the neutral reagent, between separate molecules in the continuum with no explicit water, each at 1 mol/L but for water, which is pure. Against eight measured equilibria, ωB97M-V's net reactions are 28 kJ/mol (109%) too favourable for the four in which HF replaces a borate's OH, and 6 (47%) off on average for the rest.", "smiles": "O + O[Si](O)(O)[O][Ti]([OH])([OH])[OH] >> O[Si](O)(O)O + [OH][Ti]([OH])([OH])[OH]", "free_energy_at_25_C_kJ_per_mol": {"ωB97M-V": 3.1, "PBE0-D3(BJ)": 5.1, "r²SCAN-D4": 3.7, "LC-ωPBE-D3(BJ)": 4.8, "CCSD(T)": 8.7, "ωB97M-V in C-PCM": 2.5}, "energy_without_thermal_terms_by_ωB97M-V_kJ_per_mol": 30.6}, "other_saddles_or_held_points": {"about": "These are the structures' own B3LYP-D4 energies, with no thermal terms, above the reactants' complex. None is on the paths above.", "list": [{"between": ["the reactants' complex", "an adduct"], "is_a_saddle": true, "energy_kJ_per_mol": 78.0, "changing_bonds_ang": ["Si–O 2.24"]}, {"between": ["the reactants' complex", "an adduct"], "is_a_saddle": true, "energy_kJ_per_mol": 80.6, "changing_bonds_ang": ["O–H 1.03", "Si–O 2.23", "O–H 1.49"]}, {"between": ["the products' complex", "an adduct"], "is_a_saddle": true, "energy_kJ_per_mol": 82.9, "changing_bonds_ang": ["O–Si 2.28"]}, {"between": ["the reactants' complex", "an adduct"], "is_a_saddle": true, "energy_kJ_per_mol": 90.0, "changing_bonds_ang": ["Si–O 1.95", "O–H 1.21", "O–H 1.21"]}, {"between": ["intermediate 2", "an adduct"], "is_a_saddle": true, "energy_kJ_per_mol": 93.4, "changing_bonds_ang": ["O–H 1.20", "O–H 1.21"]}, {"between": ["intermediate 1", "an adduct"], "is_a_saddle": true, "energy_kJ_per_mol": 97.1, "changing_bonds_ang": ["O–H 1.21", "O–H 1.21"]}, {"between": ["the products' complex", "an adduct"], "is_a_saddle": true, "energy_kJ_per_mol": 113.1, "changing_bonds_ang": ["O–Si 1.93", "O–H 1.22", "O–H 1.20"]}, {"between": ["an adduct", "a side reaction's product"], "is_a_saddle": true, "energy_kJ_per_mol": 114.3, "changing_bonds_ang": ["O–Si 2.34"]}, {"between": ["an adduct", "an adduct"], "is_a_saddle": true, "energy_kJ_per_mol": 116.2, "changing_bonds_ang": ["O–H 1.22", "O–H 1.21"]}]}, "starts_in_the_search": 8803, "series": ["Si(OH)₃ bound to a metal through O, in which what changes is the group that leaves", "Si(OH)₃–OTi(OH)₃ with each etchant"], "structures_ang": {"the separate cluster": ["O 0.521 -0.227 -2.953", "Si -0.075 0.520 -1.628", "O 0.066 2.094 -2.047", "O -1.636 0.092 -1.358", "O 0.772 0.167 -0.277", "Ti 0.505 -0.461 1.419", "O 1.384 -2.027 1.698", "O -1.304 -0.715 1.428", "O 1.057 0.700 2.686", "H 0.491 -1.194 -2.992", "H -0.253 2.767 -1.428", "H -1.828 -0.224 -0.451", "H 1.195 -2.852 1.221", "H -1.922 -0.311 2.059", "H 1.029 1.670 2.623"], "the reactants' complex": ["O 0.773 1.225 0.010", "Ti 1.688 -0.339 1.126", "O 3.288 0.270 0.505", "O -0.317 -0.753 1.867", "O 1.269 -1.558 -0.195", "Si 0.392 -2.173 -1.405", "O -0.055 -0.976 -2.454", "O 1.333 -3.301 -2.131", "O -0.993 -2.886 -0.918", "O -0.998 2.254 2.552", "O -1.853 1.619 0.011", "P -2.627 0.431 -0.494", "O -2.366 -0.871 0.231", "O -2.405 0.221 -2.056", "O -4.169 0.838 -0.418", "O 2.339 -1.379 2.478", "O 1.472 1.258 2.574", "O 1.602 1.162 -2.602", "H 1.080 1.278 -0.926", "H -4.788 0.125 -0.652", "H -1.109 -0.797 1.255", "H 0.583 -0.234 -2.607", "H 0.980 -3.771 -2.901", "H -1.636 -2.257 -0.501", "H -1.102 3.211 2.661", "H -1.393 2.044 1.671", "H -0.214 1.361 0.002", "H -0.614 -0.265 2.650", "H -1.536 -0.230 -2.270", "H 1.814 -1.780 3.188", "H 3.435 0.689 -0.357", "H 0.575 1.710 2.580", "H 1.648 0.988 3.489", "H 2.547 1.004 -2.757", "H 1.355 1.881 -3.206"], "saddle 1": ["O -0.109 -3.321 -2.021", "Ti 0.746 -1.664 -0.837", "O 2.366 -2.543 -0.921", "O 1.101 -0.973 -2.916", "O 1.155 0.027 -0.387", "Si 0.940 1.675 -0.604", "O 0.153 1.325 -2.183", "O 2.084 2.614 -1.400", "O -0.500 2.418 -0.047", "O 0.084 -2.388 0.684", "O -3.163 0.044 3.285", "P -2.127 0.159 2.084", "O -0.922 -0.677 2.584", "O -1.721 1.675 2.076", "O -2.694 -0.320 0.791", "O 1.666 1.950 0.989", "O 1.242 0.351 2.962", "O -1.244 -0.909 -1.372", "H 0.187 -4.208 -1.757", "H -1.079 -3.351 -2.025", "H 0.786 -0.021 -2.893", "H 0.026 2.090 -2.762", "H 2.758 2.983 -0.813", "H -1.193 2.460 -0.723", "H -0.314 -1.840 1.400", "H 3.002 -2.350 -1.627", "H -4.046 0.405 3.093", "H 0.060 -0.168 2.792", "H -1.212 1.988 1.244", "H -1.790 -0.715 -0.558", "H 1.585 2.860 1.312", "H 1.252 0.886 3.772", "H 1.417 0.996 2.187", "H 0.600 -1.423 -3.613", "H -1.095 -0.035 -1.797"], "intermediate 1": ["O 1.241 3.892 0.182", "Ti -0.045 2.598 0.364", "O 0.576 1.500 -1.407", "O -1.877 0.976 0.166", "O 0.722 1.349 1.312", "Si 1.278 -0.342 1.494", "O 2.077 -0.172 0.012", "O -0.328 -0.890 1.459", "O 1.987 0.004 2.968", "O -1.240 3.433 1.507", "O 1.345 -3.529 -0.311", "P -0.104 -3.434 -0.879", "O -1.053 -3.020 0.297", "O -0.232 -2.595 -2.101", "O -0.539 -4.912 -1.257", "O -1.383 -0.172 -2.221", "O -1.252 3.512 -1.324", "O 1.867 -2.018 1.594", "H -0.443 -5.566 -0.543", "H -0.125 0.955 -1.850", "H -2.762 1.335 0.330", "H -1.699 4.341 -1.085", "H -0.982 -0.207 1.187", "H 1.836 0.915 3.257", "H 2.173 3.731 0.401", "H 2.550 -0.952 -0.310", "H -1.784 2.929 2.133", "H -0.773 -2.161 0.801", "H -1.000 -1.089 -2.195", "H -1.902 0.529 -0.717", "H -1.900 -0.107 -3.037", "H 1.232 0.837 -1.059", "H -0.760 3.701 -2.139", "H 1.575 -2.916 0.527", "H 1.723 -2.454 2.446"], "saddle 2": ["O 1.141 3.767 -0.124", "Ti -0.322 2.193 0.416", "O 0.688 1.307 -1.350", "O -1.675 0.810 0.256", "O 0.711 1.337 1.429", "Si 1.312 -0.857 1.567", "O 2.090 -0.434 0.161", "O -0.312 -1.122 1.427", "O 1.895 -0.343 3.015", "O -1.208 3.467 1.432", "O 1.063 -4.253 -0.124", "P -0.258 -3.780 -0.845", "O -1.251 -3.239 0.255", "O 0.200 -2.537 -1.694", "O -0.862 -4.889 -1.613", "O -1.323 -0.487 -2.044", "O -1.455 3.234 -1.487", "O 1.847 -2.463 1.640", "H 1.666 3.575 -0.919", "H 0.067 0.787 -1.902", "H -2.594 1.046 0.455", "H -1.759 2.570 -2.126", "H -0.901 -0.389 1.082", "H 1.690 0.586 3.204", "H 0.769 4.654 -0.260", "H 2.603 -1.146 -0.251", "H -1.023 3.579 2.377", "H -0.910 -2.429 0.761", "H -0.469 -1.784 -1.837", "H -1.619 -0.068 -1.187", "H -2.101 -0.543 -2.618", "H 1.298 0.637 -0.947", "H -2.262 3.693 -1.203", "H 1.429 -3.590 0.543", "H 1.835 -2.889 2.510"], "the products' complex": ["O -0.659 -0.618 -0.518", "Ti 0.162 -1.301 1.466", "O -1.766 -2.821 -1.670", "O 1.588 -1.982 0.473", "O 0.394 -2.109 3.092", "Si 2.540 1.233 -1.279", "O 2.499 2.469 -0.209", "O 3.564 1.661 -2.483", "O 1.019 1.000 -1.874", "O 3.157 -0.154 -0.701", "O -0.812 2.945 -1.390", "P -1.202 2.716 0.141", "O -2.095 1.511 0.284", "O 0.055 2.715 0.982", "O -2.106 3.991 0.456", "O 0.774 0.327 1.775", "O -1.103 -3.021 0.947", "O -1.810 -0.504 2.053", "H -1.321 0.108 -0.377", "H -1.621 4.834 0.488", "H 1.619 -2.903 0.171", "H 1.639 2.638 0.249", "H 3.580 2.588 -2.763", "H 0.463 0.296 -1.451", "H 2.576 -0.839 -0.272", "H -1.378 -3.130 0.003", "H -2.698 -2.841 -1.941", "H -1.281 -3.297 -2.363", "H -2.554 -1.113 1.925", "H 0.487 1.258 1.532", "H -0.126 2.293 -1.699", "H -0.781 -3.884 1.251", "H -1.092 -1.316 -1.067", "H 0.316 -3.066 3.237", "H -2.027 0.315 1.532"], "saddle 3": ["O -1.098 4.502 0.176", "Ti -0.468 2.910 -0.374", "O 0.499 3.031 -1.935", "O -1.818 1.648 -0.591", "O 0.572 2.100 0.827", "Si 0.882 0.561 1.453", "O 2.029 0.019 0.408", "O -0.632 -0.106 1.294", "O 1.350 0.919 2.988", "O 1.070 -1.818 -1.390", "O 0.127 -3.368 0.360", "P -1.436 -3.449 0.528", "O -1.819 -2.383 1.626", "O -2.083 -2.997 -0.838", "O -1.914 -4.792 0.916", "O -1.399 -0.704 -1.957", "O 2.889 1.713 -1.471", "O 1.292 -1.533 2.306", "H -0.991 4.926 1.043", "H 0.504 3.819 -2.502", "H -2.757 1.864 -0.467", "H 2.356 0.686 -0.261", "H -1.238 0.428 0.735", "H 1.286 1.860 3.213", "H 0.267 -1.350 -1.719", "H 1.497 -1.169 -0.781", "H 0.505 -2.762 -0.405", "H -1.339 -1.497 1.538", "H -1.847 -2.091 -1.209", "H -1.584 0.158 -1.510", "H -1.737 -0.617 -2.861", "H 2.081 2.205 -1.749", "H 3.160 1.206 -2.251", "H 0.965 -2.242 1.715", "H 0.828 -1.678 3.146"], "intermediate 2": ["O -0.488 -3.504 -1.290", "Ti 0.630 -1.778 -0.520", "O 2.111 -2.699 -1.113", "O 0.298 -1.083 -2.654", "O 1.250 -0.095 -0.267", "Si 1.251 1.535 -0.360", "O 0.653 1.556 -1.995", "O 2.658 2.380 -0.591", "O -0.033 2.380 0.321", "O 0.559 -2.316 1.202", "O -1.628 0.173 4.413", "P -1.154 0.289 2.888", "O 0.279 -0.196 2.850", "O -1.184 1.865 2.649", "O -2.122 -0.411 1.977", "O 1.907 1.417 1.539", "O -2.061 0.894 -2.087", "O -1.379 -1.128 -0.443", "H -0.096 -4.380 -1.146", "H -1.414 -3.562 -1.004", "H 0.879 -1.493 -3.313", "H 0.785 2.357 -2.522", "H 2.826 2.666 -1.500", "H -0.712 2.652 -0.314", "H 0.467 -1.600 1.891", "H -2.582 1.568 -1.626", "H -2.584 0.297 4.545", "H 2.326 -2.862 -2.044", "H -0.771 2.124 1.774", "H -1.663 -0.852 0.480", "H 1.973 2.257 2.022", "H -1.150 1.263 -2.141", "H 1.335 0.804 2.097", "H 0.509 -0.117 -2.659", "H -1.674 -0.403 -1.058"], "saddle 4": ["O -0.913 2.464 0.912", "Ti 0.881 2.166 0.472", "O 1.934 3.625 0.690", "O 1.784 0.701 -0.657", "O 1.107 1.084 1.844", "Si 0.523 -0.541 2.268", "O 1.637 -1.158 1.162", "O -1.050 -0.152 1.778", "O 0.899 -0.410 3.880", "O -1.641 0.916 -2.278", "O -1.131 -3.341 0.668", "P -1.317 -2.662 -0.699", "O -1.901 -1.195 -0.451", "O 0.159 -2.460 -1.252", "O -2.197 -3.383 -1.654", "O 0.661 -0.376 -2.835", "O 0.190 2.718 -1.496", "O -0.047 -2.255 2.542", "H 2.587 3.734 1.401", "H -1.491 2.955 0.307", "H 1.430 0.401 -1.539", "H 0.858 2.737 -2.201", "H -1.189 0.801 1.572", "H 1.252 0.456 4.132", "H -2.450 1.105 -2.776", "H 1.875 -0.119 -0.088", "H -1.864 0.206 -1.634", "H -1.601 -0.782 0.422", "H 0.301 -1.732 -1.921", "H 1.043 -0.459 -3.721", "H -0.192 0.112 -2.926", "H 1.633 -2.112 1.001", "H -0.541 2.122 -1.823", "H -0.595 -2.802 1.593", "H -0.631 -2.364 3.309"]}, "run_times": ["search by a learned potential (OrbMol-v2) plus a model of solvation (35 atoms): 1,165 s on 32 vCPUs (AMD EPYC).", "convergence of saddles, with the descents to their ends, by B3LYP-D4 in C-PCM water, in PySCF, 24 runs (35 atoms): 254 to 3,160 s each on 16 vCPUs (AMD EPYC, Intel Xeon).", "relaxation of the lowest candidates by B3LYP-D4 in C-PCM water, in PySCF, 10 runs (35 atoms): 184 to 1,244 s each on 16 vCPUs (AMD EPYC, Intel Xeon).", "search by a learned potential (OrbMol-v2) plus a model of solvation, 5 runs (15 to 35 atoms): 167 to 3,087 s each on 16 vCPUs (AMD EPYC, Intel Xeon).", "vibrations by B3LYP-D4 in C-PCM water, in PySCF, 20 runs (35 atoms): 902 to 1,915 s each on 32 vCPUs (AMD EPYC, Intel Xeon).", "def2-TZVPD single points in PySCF, in four functionals in SMD water, and in ωB97M-V also in C-PCM and a vacuum, 20 runs (35 atoms): 774 to 1,797 s each on 16 vCPUs (AMD EPYC, Intel Xeon).", "relaxation of the lowest candidates by B3LYP-D4 in C-PCM water, in PySCF, 3 runs (15 to 20 atoms): 146 to 236 s each on 8 vCPUs (AMD EPYC).", "vibrations by B3LYP-D4 in C-PCM water, in PySCF, 3 runs (15 to 20 atoms): 231 to 352 s each on 16 vCPUs (AMD EPYC, Intel Xeon).", "def2-TZVPD single points in PySCF, in four functionals in SMD water, and in ωB97M-V also in C-PCM and a vacuum, 6 runs (3 to 20 atoms): 18 to 464 s each on 4 vCPUs (AMD EPYC, Intel Xeon).", "search by a learned potential (OrbMol-v2) plus a model of solvation, 3 runs (3 to 9 atoms): 10 to 208 s each on 4 vCPUs (AMD EPYC, Intel Xeon).", "relaxation of the lowest candidates by B3LYP-D4 in C-PCM water, in PySCF, 3 runs (3 to 9 atoms): 17 to 163 s each on 4 vCPUs (AMD EPYC).", "vibrations by B3LYP-D4 in C-PCM water, in PySCF, 3 runs (3 to 9 atoms): 7 to 149 s each on 4 vCPUs (AMD EPYC).", "ωB97M-V/def2-QZVPPD single point in SMD water, in PySCF, 8 runs (35 atoms): 503 to 790 s each on 32 vCPUs (AMD EPYC, Intel Xeon).", "ωB97M-V/def2-QZVPPD single point in SMD water, in PySCF, 2 runs (15 to 20 atoms): 162 to 187 s each on 8 vCPUs (AMD EPYC)."]}